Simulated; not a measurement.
{"fragment": "B2", "formula": "B2", "face": "CoAl(110)", "about": "Part of a survey of atoms and small clusters of C, B, Si and P, some with N or O, which a precursor or co-reactant might leave in the thermal atomic layer deposition of CoAl on itself. The slab was cut from the crystal at rev-vdW-DF2's lattice (a = 2.839 Å), and is 6.2 Å thick, with its lowest 50% of atoms held and Al and Co outermost. It's the face that NiAl and RhAl have lowest in rev-vdW-DF2, and its surface energy is 5% above that of CoAl's own lowest, (210), at the middle of the film's range of chemical potentials. In rev-vdW-DF2's tests of this slab with Cl, CO and an adatom, a finer k-mesh than the energies' moved an energy of adsorption by up to 0.02 eV (0.8%), a wider cell (where the site was the same) by 0.006 eV (0.3%), and more held layers by 0.04 eV (1.9%), where the percentages are of those energies' mean size. The clean slab has no moment in rev-vdW-DF2, but r²SCAN+rVV10 has a magnetic state that is 41 meV an atom lower, which isn't used.", "method": "Plane-wave PAW DFT. rev-vdW-DF2 made the structures and vibrations, from starts that learned potentials proposed, and r²SCAN+rVV10, optB88-vdW and RPBE are single points on those structures. optB88-vdW is close kin to rev-vdW-DF2, so their agreement shows little, and RPBE has no dispersion, so it binds large fragments too weakly. A star marks what is adsorbed. Each fragment is alone in its cell on a clean face, where a film that grows is crowded and rough. Energies are electronic, with no zero-point energy unless they say so. The slab is Al32Co32, with its lowest 32 atoms held, in a cell of 0.91 nm² by 20 Å, with a dipole correction. Its k-mesh is 2×2 shifted for structures and 3×3 shifted for energies, which are extrapolated from a Gaussian smearing of 0.2 eV. Each energy had a search for lower electronic states. rev-vdW-DF2's also tested for a magnet, and the other methods have spin only where it found one. Free molecules and solids were relaxed in rev-vdW-DF2 too, in cells and meshes of their own, and each method has one cutoff for them and the slab. Atoms count as bonded within 1.22 times the sum of their covalent radii plus 0.1 Å, and hollows of different stacking aren't told apart. Wavenumbers are with the slab held still, so by the reduced mass the stretch of a bond to one of its atoms is too low, by up to about half where that atom is much the lighter.", "search": "The learned potential PET-MAD relaxed 40 starts, which were made by docking it at random sites. It then tried 16 changes to the lowest. Another learned potential relaxed 48 more starts. DFT relaxed 4 of the proposed structures.", "known_errors": ["Against 9 binding energies of H, O and small molecules on Ru, Rh and Ir, derived from measurements, the mean absolute error was 0.33 eV (29% of the mean size) in rev-vdW-DF2, 0.49 (43%) in r²SCAN+rVV10, 0.33 (29%) in optB88-vdW and 0.29 (25%) in RPBE. In rev-vdW-DF2, all of them were too strong. RPBE's error is mostly that of NH₃ and two alkanes, which it binds too weakly or not at all. In rev-vdW-DF2, 7 differences between them of over 0.2 eV (0.61 on average) were 25% off, and 100% had the right sign. So rev-vdW-DF2 missed our pass mark (0.2 eV and 25%, with differences under 50% off and 85% right in sign). Trends between faces are barely tested. No measured case had a halogen, a precursor or a large ligand, or was on Mo or a compound.", "No measured case had B, Si, P, a bare cluster or a C–C scission, and the error in an energy of formation grows with each atom.", "A random 75 early fragments were searched again, about three times as hard and from another seed. In rev-vdW-DF2 that found a state over 0.1 eV lower (3% of a mean formation energy) in 6 of them, by at most 0.8 eV. The larger ones among them had had about 50 to 65 starts on PET-MAD, where later ones have 112."], "formation_energy_eV": {"reaction": "2 BH3(g) → B2* + 3 H2(g)", "rev-vdW-DF2": -1.08, "r²SCAN+rVV10": -1.03, "optB88-vdW": -0.82, "RPBE": -0.37, "range": "0.71 eV, 86% of their mean size (0.26 eV without RPBE)", "signs": "agree"}, "formation_energy_per_atom_eV": {"rev-vdW-DF2": -0.54, "r²SCAN+rVV10": -0.51, "optB88-vdW": -0.41, "RPBE": -0.19}, "in_rev-vdW-DF2": {"bonded": "B to 2 Al and 3 Co; B to 3 Al and 2 Co", "bonds_to_the_slab_Å": {"B1–Co(s)": [1.93, 2.0, 2.13], "B1–Al(s)": [2.08, 2.1], "B2–Co(s)": [1.88, 1.92], "B2–Al(s)": [2.18, 2.28, 2.41]}, "own_bonds_Å": {"B1–B2": 1.72}, "bader_charge_e": -1.87, "bader_charges_e": {"B1": -0.96, "B2": -0.91}, "work_function_eV": {"clean": 5.0, "with_it": 4.76}, "d_band_centre_of_the_bonded_atoms_when_clean_eV": -0.78, "largest_move_of_a_slab_atom_Å": 1.26, "wavenumbers_cm-1": "247 328 504 620 694 846", "poses_and_their_eV_above_it_on_the_structures_mesh": [["B to 2 Al and 3 Co; B to 3 Al and 2 Co", 0.0], ["B to 2 Al and 2 Co; B to 1 Al and 2 Co", 0.22], ["B to 1 Al and 2 Co; B to 2 Al and 2 Co", 0.22], ["B to 2 Al and 2 Co (×2)", 0.26]], "structure_Å": "B1 0.00 0.00 -0.01; B2 -0.51 1.60 0.34; Co(s) -0.07 -0.44 -2.10; Al(s) 1.50 1.06 0.99; Al(s) -0.94 -1.87 0.08; Co(s) -1.87 0.38 -0.25; Co(s) 1.51 -1.31 -0.16; Al(s) -0.81 1.89 -2.03; Al(s) -2.34 2.93 0.03; Co(s) 0.17 3.30 -0.07"}, "notes_on_the_results": {"doubts": ["It moves an atom of the slab by 1.26 Å, so it doesn't simply lie on the face as that was cut."]}, "run_times": ["a search for a fragment's poses with the learned potential PET-MAD (66 atoms): 103 s on 16 vCPUs (AMD EPYC).", "relaxations with a learned potential, and not DFT (66 atoms): 5 s on one shared H100.", "rev-vdW-DF2 relaxation of a slab, 5 runs (64 to 66 atoms): 17 to 56 s each on 16 vCPUs (AMD EPYC, Intel Xeon).", "rev-vdW-DF2 single point on a slab, with a search for lower electronic states, 3 runs (64 to 66 atoms): 13 to 845 s each on 16 vCPUs (AMD EPYC, Intel Xeon).", "r²SCAN+rVV10 single point on a slab, with a search for lower electronic states, 2 runs (64 to 66 atoms): 79 to 142 s each on 16 vCPUs (AMD EPYC, Intel Xeon).", "optB88-vdW single point on a slab, with a search for lower electronic states, 2 runs (64 to 66 atoms): 28 to 34 s each on 16 vCPUs (AMD EPYC, Intel Xeon).", "RPBE single point on a slab, with a search for lower electronic states, 2 runs (64 to 66 atoms): 27 to 81 s each on 16 vCPUs (AMD EPYC, Intel Xeon).", "rev-vdW-DF2 force constants of an adsorbate by finite differences in the DFT code (66 atoms): 238 s on 16 vCPUs (Intel Xeon)."]}